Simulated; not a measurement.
{"formula": "Ba2Cu2IrO6", "space_group": "R-3m", "property": "surface energy and work function", "of": {"face": "(0 0 0 1)", "termination": "Ba, with CuO3 at 0.47 Å beneath it as cut"}, "method": {"name": "r²SCAN on a slab", "program": "dft", "known_error": "In our r²SCAN tests on four faces of Fe and Ni, work functions were 0.25 to 1.0 eV too low, and Fe's mean surface energy matched measurement; other magnets' are untested."}, "notes": ["The slab was started in the crystal's magnetic order, and no other was tried at the face.", "The surface stress is rough: in our test on one face of a metal, it went from 0.8 to 1.9 N/m with the mesh and the thickness.", "The moments are sizes, for each element's outermost atoms, however deep those lie. Each is within a sphere whose radius is about 0.4 of its atom's shortest bond, so a change in that bond at the face changes the value by that alone.", "The cut breaks 20.1 Ba–O (2.73 to 2.74 Å) and 3.3 Cu–Cu (2.67 Å) bonds per nm², for the two new faces together.", "The slab is bare and stoichiometric. A learned potential (PET-OMat) chose its cut and starting positions, from which r²SCAN relaxed it, with its middle held. A reconstruction may have been missed, and no other thickness was tried.", "The values leave out spin–orbit coupling.", "The remaining notes are on the crystal's structure and ground state.", "r²SCAN binds monovalent Cu in oxides too weakly against divalent Cu and the metal, by about 0.1 eV for each Cu atom in our test against measurement. So it makes Cu₂O unstable against CuO and Cu, though the real one is stable.", "Without a U, r²SCAN can turn an insulating oxide or halide with moments into a metal.", "The magnetic orders were compared without spin–orbit coupling, which is strong on Ir, and can change which is lowest.", "r²SCAN can give a metal moments that are too large, or that the real one lacks, and can choose the wrong order."], "caution": "The crystal's structure or ground state is in some doubt; see the notes after the results.", "values": {"surface_energy_J_per_m2": 0.77, "work_function_eV": 2.52, "tensile_surface_stress_averaged_over_directions_N_per_m": 1.3, "outer_atoms_move_out_from_slab_middle_A": {"Ba": -0.19}, "moment_within_spheres_of_topmost_atoms_μB": {"Ir": 0.72}, "their_moment_within_spheres_in_the_crystal_μB": {"Ir": 0.75}}, "structure": {"cell": {"a": 5.878, "c": 15.642}, "sites": [["Ba", "6c", 0, 0, 0.2236], ["Cu", "6c", 0, 0, 0.4146], ["Ir", "3a", 0, 0, 0], ["O", "18h", 0.1507, 0.8493, 0.0788]], "relaxed_in": "r²SCAN", "starting_structure": "a calculated one from the Alexandria database", "slab": {"atoms": 44, "thickness_A": 10.4, "surface_cell": {"a": 5.88, "b": 10.18, "gamma": 90.0}}}, "ground_state": {"method": "r²SCAN", "program": "dft", "energy_above_hull_meV_per_atom": 68, "magnetic_order": "antiferromagnetic"}, "notes_on_the_results": {"notes": ["The remaining notes are on the crystal's structure and ground state.", "A non-collinear magnetic order, of which none was calculated, is likely to be lower.", "In its magnetic order, a distortion shifts atoms by up to 0.01 Å, which is averaged out in the structure that is given."]}, "run_times": {"this_property": ["The learned potential PET-OMat, first guess at the structure, which DFT may not use (22 atoms): 9 s on 4 vCPUs (AMD EPYC).", "The learned potential PET-OMat, screening and relaxations of candidate slabs, 4 runs: from 2.3 min (at most 96 atoms, 1 face) to 11 min (at most 96 atoms, 9 faces) on 16 vCPUs, summing to 27 min.", "r²SCAN relaxation in a fixed cell, 3 runs (spin-polarised, cell with vacuum): from 2.2 min (44 atoms, 28 k-points, 7 steps) to 7.3 min (66 atoms, 24 k-points, 6 steps) on 16 vCPUs (Intel Xeon), summing to 14 min.", "r²SCAN single point, 6 runs (spin-polarised): from 85 s (22 atoms, 780 k-points) to 5.5 min (22 atoms, 720 k-points) on 16 vCPUs, summing to 17 min.", "Together these used 16 vCPU-hours.", "These runs were for 3 cuts of its faces together."]}}